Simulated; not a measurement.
{"formula": "Na2Al2SiS6", "space_group": "Cc", "property": "relaxed structure and formation energy", "method": {"name": "r²SCAN", "program": "dft", "known_error": "On compounds other than oxides and halides in our tests, it missed measured formation enthalpies by 0.06 eV per atom and volumes by 1.6% on average. Its competing phases and elements may have used any of our builds. Put on one zero, their energies agreed within 0.13 meV per atom in nine of ten, but about one magnetic run in fifty ended in another state."}, "notes": ["A learned potential took the relaxation's first steps, and DFT finished it. No distortion of lower symmetry was looked for, except any that an order of spins or orbitals brings, so the crystal may be unstable against one.", "The hull is built from a list of measured and predicted phases of these elements, in the same method. Most of those were relaxed by a learned potential and then loosely by DFT, which in a few left the potential's cell as it was.", "A label such as Na1 counts that element's sites, in the structure's order.", "The formation energy is relative to bcc Na, fcc Al, diamond Si and orthorhombic S₈.", "Our list of phases has no other structure of this formula, so none was compared.", "The gap in r²SCAN is typically 20 to 30% too narrow, by our tests."], "values": {"formation_energy_eV_per_atom": -1.263, "energy_above_hull_meV_per_atom": 0, "cohesive_energy_eV_per_atom": 4.15, "band_gap_eV": 3.68, "gap_is_direct": false, "least_direct_gap_eV": 3.7, "density_g_per_cm3": 2.1, "volume_Å3_per_atom": 22.99, "magnetic_order": "none", "dimensions_of_bonding": 3, "is_polar": true, "nearest_neighbours_Å": {"Si–S": 2.1, "Al–S": 2.25, "Na–S": 2.77}, "neighbours": {"Na1 and Na2": "5 S at 2.77 to 3.21 Å", "Al1 and Al2": "4 S at 2.25 to 2.30 Å [AlS₄ tetrahedron, angles 93 to 116°]", "Si": "4 S at 2.10 to 2.15 Å [SiS₄ tetrahedron]", "S1 and S5": "1 Si at 2.13 to 2.15 Å, 1 Al at 2.29 to 2.30 Å (Si–S–Al 104 to 107°) and 2 Na at 2.79 to 3.21 Å", "S2 and S6": "2 Al at 2.25 to 2.26 Å (102 to 106° apart) and 2 Na at 2.77 to 2.88 Å", "S3 and S4": "1 Si at 2.10 to 2.12 Å, 1 Al at 2.27 to 2.29 Å (Si–S–Al 103 to 107°) and 1 Na at 2.88 to 2.90 Å"}, "shortest_distances_of_other_pairs_Å": {"Al–Si": 3.44, "Al–Al": 3.49, "Na–Si": 3.53, "Na–Al": 3.66, "Na–Na": 3.81}, "lowest_mixture_of_other_formulas": [{"formula": "NaAlSiS4", "space_group": "P4/nbm", "share_of_atoms": 0.636, "formation_energy_eV_per_atom": -1.168, "structure_is_from": "our own calculations"}, {"formula": "NaAlS2", "space_group": "I-42d", "share_of_atoms": 0.364, "formation_energy_eV_per_atom": -1.421, "structure_is_from": "OQMD"}], "energy_above_that_mixture_meV_per_atom": -3}, "structure": {"cell": {"a": 11.3, "b": 7.994, "c": 11.666, "beta": 106.29}, "sites": [["Na", "4a", 0, 0.0573, 0], ["Na", "4a", 0.2185, 0.2698, 0.6831], ["Al", "4a", 0.0487, 0.4293, 0.3122], ["Al", "4a", 0.3712, 0.047, 0.0135], ["Si", "4a", 0.3067, 0.2163, 0.26], ["S", "4a", 0.0029, 0.2913, 0.8121], ["S", "4a", 0.0219, 0.299, 0.4736], ["S", "4a", 0.2294, 0.0193, 0.3363], ["S", "4a", 0.2377, 0.216, 0.0726], ["S", "4a", 0.2562, 0.447, 0.3282], ["S", "4a", 0.4354, 0.175, 0.6353]], "relaxed_in": "r²SCAN", "before_relaxation": {"source": "a guess, made by putting other elements into another crystal's structure, and relaxing or resizing it with learned potentials", "space_group": "Cc", "cell": {"a": 11.334, "b": 8.006, "c": 11.667, "beta": 106.18}, "sites": [["Na", "4a", 0, 0.0598, 0], ["Na", "4a", 0.2178, 0.266, 0.682], ["Al", "4a", 0.0485, 0.4319, 0.311], ["Al", "4a", 0.3705, 0.0491, 0.0119], ["Si", "4a", 0.3067, 0.2184, 0.2592], ["S", "4a", 0.0024, 0.2896, 0.8118], ["S", "4a", 0.0206, 0.2974, 0.4708], ["S", "4a", 0.2291, 0.0225, 0.3368], ["S", "4a", 0.2386, 0.2188, 0.0718], ["S", "4a", 0.2555, 0.4486, 0.3274], ["S", "4a", 0.4355, 0.1721, 0.6342]]}}, "notes_on_the_results": {"notes": ["Through its 5 S, Na1 shares an edge with 1 Si, and corners with 4 Na (Na–S–Na 84 to 120°), 7 Al and 1 Si. Through its 5 S, Na2 shares an edge with 1 Al, and corners with 4 Na (Na–S–Na 84 to 120°), 5 Al and 3 Si. Through its 4 S, Al1 shares an edge with 1 Na, and corners with 6 Na, 2 Al (Al–S–Al 102 to 106°) and 2 Si. Through its 4 S, Al2 shares corners with 6 Na, 2 Al (Al–S–Al 102 to 106°) and 2 Si. Through its 4 S, Si shares an edge with 1 Na, and corners with 4 Na and 4 Al.", "The relaxed crystal is itself among the listed phases, one built by analogy with a form of Na₂In₂SiS₆.", "No moments survive from a start with parallel spins.", "The band gap is indirect, from a point near k = (0.43, 0, 0.07) to Γ. At their nearest, the two edges' k-points lie 0.26 Å⁻¹ apart. The least direct gap lies at Γ. Here k is in the reciprocal axes of the conventional cell."]}, "run_times": {"relaxation_and_ground_state": ["The learned potential PET-MAD, first guess at the structure, which DFT may not use (22 atoms): 12 s on 4 vCPUs (AMD EPYC).", "r²SCAN single point, 2 runs (22 atoms): 13 s (24 k-points, spin-polarised) and 22 s (96 k-points) on 16 vCPUs (Intel Xeon).", "r²SCAN relaxation (22 atoms, 24 k-points, 5 steps): 12 s on 16 vCPUs (Intel Xeon).", "r²SCAN single point with band energies, 3 runs (22 atoms, 24 k-points): from 10 s (bands at 15 k-points) to 17 s (bands at 55 k-points) on 16 vCPUs (Intel Xeon), summing to 43 s.", "Together these used 25 vCPU-minutes."]}}